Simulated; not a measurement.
{"formula": "La2Ir4SbAs3", "space_group": "P-4m2", "property": "Bader charges", "method": {"name": "r²SCAN, with Bader's analysis of the density", "program": "our DFT code", "known_error": "In our tests on over 100 crystals, our DFT code's and VASP's mean charges of an element differed by 0.01 e in the median, and by about 0.3 e at most, in perchlorates, where our DFT code's match a calculation with all the electrons."}, "notes": ["Sites are numbered by element in the order of the structure's list, and are given only where an element's atoms differ by 0.05 e or more.", "A Bader charge is not an oxidation state: in a salt it's usually smaller, and in an alloy it also counts how the atoms share the space.", "Our own script averages the atoms' charges, and gives any maximum of the density on a bond between two like atoms of a non-metal or metalloid to those atoms.", "Electrons between the atoms, as in an electride, count as an atom's unless the density has a maximum there.", "The values leave out spin–orbit coupling."], "values": {"mean_charges_e": {"La": 1.61, "Ir": -0.85, "Sb": 0.53, "As": -0.12}, "charges_of_unlike_sites_e": {"Ir1": -0.62, "Ir2": -0.61, "Ir3": -1.09, "As1": -0.07, "As2": -0.14}, "mean_basin_volumes_Å3": {"La": 20.5, "Ir": 21.2, "Sb": 18.2, "As": 16.8}}, "structure": {"cell": {"a": 4.315, "c": 10.445}, "sites": [["La", "2g", 0, 0.5, 0.2418], ["Ir", "1a", 0, 0, 0], ["Ir", "1b", 0.5, 0.5, 0], ["Ir", "2g", 0, 0.5, 0.6329], ["Sb", "1c", 0.5, 0.5, 0.5], ["As", "1d", 0, 0, 0.5], ["As", "2g", 0, 0.5, 0.8659]], "relaxed_in": "r²SCAN", "starting_structure": "a calculated one from the Alexandria database"}, "ground_state": {"method": "r²SCAN", "program": "our DFT code", "energy_above_hull_meV_per_atom": 91, "magnetic_order": "none"}, "run_times": {"this_property": ["Our DFT code, r²SCAN single point with Bader charges (10 atoms, 432 k-points): 44 s on 4 vCPUs (AMD EPYC)."]}}